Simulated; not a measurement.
{"formula": "Bi2Se3", "space_group": "R-3m", "property": "a dopant's or impurity's charge states, levels and formation energy", "of": {"defect": "interstitial B"}, "series": ["Guests between the atoms in Bi2Se3 (R-3m)", "B between the atoms in different crystals"], "results": {"r²SCAN+rVV10": {"method": {"name": "r²SCAN+rVV10 supercell at one k-point, searched from several starting structures in PBEsol, corrected for its size, and set against HSE06's band edges, with the energies of the states that are stable or nearly so from a larger supercell of 95 atoms at four k-points", "program": "VASP 6.6.1 for the supercells and the alignment of the band edges, and our DFT code for the host's permittivities, gap in HSE06 and competing phases, with our own scripts for the search, the relaxations and the size correction", "known_error": "As it's run here, against 10 measured levels of interstitials (all in Si or Ge), this method was 0.08 eV off on average, or 7% of the gap (18% at worst), where guessing mid-gap is 27% off. Any that it didn't find in the gap (2) count as at its edge. That passed our mark. For impurities of all sorts it missed our pass mark in Ge, since it lacked over a fifth of the levels and it often mistook the change from one guest to another: 29 levels were 24% of the gap off on average, and mostly too high. The tests of the method as it's run here weren't blind: the calculation, and our rules for which values count, were refined after results on those cases had been seen, though nothing was fitted to them. Formation energies were checked only for 8 interstitial 3d metals in Si, and were 0.43 eV (16%) from measured ones on average, and mostly too low.", "formation_energies": "They are VASP's, all lowered by 0.05 eV, which is our DFT code's difference from it on single points at a charge of +3, each with its own elements. That is because VASP's PAW files here are lighter."}, "values": {"host_band_gap_in_HSE06_eV": 0.81, "stable_charges": [3, 1, 0], "transition_levels": [{"charges": "+3/+1", "above_valence_band_eV": 0.69, "below_conduction_band_eV": 0.12}, {"charges": "+1/0", "rests_on": "a hydrogen-like model with r²SCAN's band mass", "above_valence_band_eV": 0.81, "below_conduction_band_eV": 0.0, "kind": "shallow donor"}], "formation_energy_with_fermi_level_at_valence_band_top_eV": {"+3": -0.1, "+1": 1.27, "0": 2.08}, "formation_energy_with_fermi_level_in_mid_gap_eV": 1.11, "growth_for_these_energies": {"favours_the_defect": "most", "chemical_potentials_from_elements_at_0_K_eV": {"B": -0.1}, "in_equilibrium_with": ["elemental Bi", "solid B₆Se (structure from our own calculations)"]}}, "bader_charges": {"method": "Bader's partition of r²SCAN+rVV10's density in our DFT code, on VASP's structures and spins, in units of e. They are usually much smaller than formal charges.", "by_the_cell's_charge": {"+3": {"guest": 0.83, "nearest_neighbours": [{"element": "Se", "count": 4, "mean_charge": -0.63, "in_the_perfect_crystal": -0.66}]}, "+1": {"guest": 0.5, "nearest_neighbours": [{"element": "Bi", "count": 1, "mean_charge": 0.89, "in_the_perfect_crystal": 1.11}, {"element": "Se", "count": 3, "mean_charge": -0.8, "in_the_perfect_crystal": -0.9}]}}}, "second_code": {"method": "Our DFT code repeated the stable states in r²SCAN+rVV10 as single points on VASP's structures and spins, with its own PAW files and its own energies of the elements. It then searched each for a lower electronic state, with the spin free and the atoms held. The structures, the band edges, any change in a larger supercell and any hydrogen-like estimate are taken from the first calculation, so those aren't checked.", "levels_above_valence_band": {"(+3/+1)": {"VASP_eV": 0.69, "dft_eV": 0.68, "difference_as_percent_of_the_gap": -0.5}}, "formation_energy_from_the_elements_in_mid_gap": {"VASP_eV": 1.05, "dft_eV": 1.0, "difference_as_percent": -4.6}, "search_by_charge": {"+3": "It found no state more than 0.05 eV lower.", "+1": "It found no state more than 0.05 eV lower."}}}, "HSE06": {"method": {"name": "HSE06 supercell at one k-point, with the atoms relaxed from where r²SCAN+rVV10 left them after a search in PBEsol, and corrected for its size, with r²SCAN+rVV10's changes of energy in a larger supercell of 95 atoms at four k-points", "program": "Our DFT code, after the semilocal runs in VASP 6.6.1, with our own scripts for the search, the relaxations and the size correction", "known_error": "As it's run here, against 9 measured levels of interstitials (all in Si or Ge), this method was 0.13 eV off on average, or 12% of the gap (28% at worst), where guessing mid-gap is 26% off. Any that it didn't find in the gap (2) count as at its edge. That missed our pass mark, since it lacked over a fifth of the levels. It gave no value for 1 more. For impurities of all sorts it missed our pass mark in Ge, since it lacked over a fifth of the levels and it often mistook the change from one guest to another: 30 levels were 24% of the gap off on average, and mostly too high. The tests of the method as it's run here weren't blind: the calculation, and our rules for which values count, were refined after results on those cases had been seen, though nothing was fitted to them."}, "values": {"host_band_gap_eV": 0.84, "stable_charges": [3, 1, 0], "further_charges_may_be_stable": true, "transition_levels": [{"charges": "+3/+1", "above_valence_band_eV": 0.8, "below_conduction_band_eV": 0.03}, {"charges": "+1/0", "rests_on": "a hydrogen-like model with r²SCAN's band mass", "above_valence_band_eV": 0.84, "below_conduction_band_eV": 0.0, "kind": "shallow donor"}]}}, "DD-RSH-CAM": {"method": {"name": "DD-RSH-CAM supercell at one k-point, with the atoms relaxed from where r²SCAN+rVV10 left them after a search in PBEsol, and corrected for its size, with r²SCAN+rVV10's changes of energy in a larger supercell of 95 atoms at four k-points", "program": "Our DFT code, after the semilocal runs in VASP 6.6.1, with our own scripts for the search, the relaxations and the size correction", "known_error": "As it's run here, against 9 measured levels of interstitials (all in Si or Ge), this method was 0.23 eV off on average, or 20% of the gap (54% at worst), and mostly too high, where guessing mid-gap is 26% off. Any that it didn't find in the gap (2) count as at its edge. That missed our pass mark, since it lacked over a fifth of the levels. It gave no value for 1 more. For impurities of all sorts it missed our pass mark in Ge, since it lacked over a fifth of the levels and it often mistook the change from one guest to another: 30 levels were 23% of the gap off on average, and mostly too high. The tests of the method as it's run here weren't blind: the calculation, and our rules for which values count, were refined after results on those cases had been seen, though nothing was fitted to them."}, "values": {"host_band_gap_eV": 0.75, "stable_charges": [3, 1, 0], "further_charges_may_be_stable": true, "transition_levels": [{"charges": "+3/+1", "above_valence_band_eV": 0.72, "below_conduction_band_eV": 0.03}, {"charges": "+1/0", "rests_on": "a hydrogen-like model with r²SCAN's band mass", "above_valence_band_eV": 0.75, "below_conduction_band_eV": 0.0, "kind": "shallow donor"}]}}}, "agreement": "The functionals r²SCAN+rVV10, HSE06 and DD-RSH-CAM agree that this defect can turn positive (a donor level), and that it is stable at a charge of +3, +1 and 0. A level counts here however deep it is, and needn't dope the crystal. Further charges may be stable in HSE06 and DD-RSH-CAM. Of the levels that can be compared, (+3/+1) differs most: r²SCAN+rVV10, HSE06 and DD-RSH-CAM put it 85%, 95% and 96% of the way up their gaps, and differ by 11% of the gap. These results aren't independent: the hybrids start from r²SCAN+rVV10's structures and spins, or from each other's, and try no other charge, and r²SCAN+rVV10 takes HSE06's band edges.", "formation_energy_from_the_elements_in_mid_gap": {"about": "The guest comes from its element at 0 K, and any atom that it replaces returns to its own, so no compound limits their chemical potentials. The Fermi level is in the middle of HSE06's gap, and each method has its own lowest charge there. The elements have r²SCAN's structures and magnetic orders in each method, but for weak moments and moves worth under 0.05 eV, and any change that r²SCAN found in a larger supercell is added in each. Unless it's noted otherwise, the r²SCAN and rev-vdW-DF2 values are VASP's, shifted by our DFT code's difference from it on single points in r²SCAN. The HSE06 value comes from the same code and supercells as its levels, with no dispersion forces. The rev-vdW-DF2 value comes from single points in VASP on r²SCAN's structures and spins, at each charge within 0.5 eV of the lowest in r²SCAN. HSE06's and rev-vdW-DF2's formation energies haven't been checked against measurements.", "r²SCAN+rVV10": {"program": "VASP, shifted towards our DFT code", "charge": 3, "energy_eV": 1.0}, "HSE06": {"program": "our DFT code", "charge": 3, "energy_eV": 0.67, "by_charge_with_fermi_level_at_valence_band_top_eV": {"+3": -0.58, "+1": 1.02}}, "rev-vdW-DF2": {"program": "VASP, shifted towards our DFT code", "charge": 3, "energy_eV": 0.98}, "agreement": {"on_the_sign": "they agree", "spread_eV": 0.33, "spread_as_percent_of_the_mean_size": 37}}, "explaining_quantities": {"about": "These are for the first supercell, and the charges that came out stable, except those whose energy is only an estimate. Each functional relaxes from the last one's structure, and stops once it's predicted to gain under 8 meV more (16 in r²SCAN, after its first step), so distances may be a few hundredths of an Å off its own minimum, or still the last one's. One k-point can split bonds that should be equal, by as much as 6% for a soft centre in a narrow gap, and so a splitting of that size doesn't show a real distortion. A guest's move off its site may be false too. Orbitals are Kohn–Sham ones at the supercell's one k-point, which misses the band edges, and count from that functional's own valence-band top with no correction for the cell's charge, so they aren't transition levels. The nearest atoms needn't all be bonded.", "host_band_edges_on_r²SCAN+rVV10's_structure_with_the_mean_potentials_aligned": {"r²SCAN+rVV10": {"valence_band_top_eV": 0.0, "conduction_band_bottom_eV": 0.59}, "HSE06": {"valence_band_top_eV": -0.17, "conduction_band_bottom_eV": 0.64}}, "host_static_permittivity_in_r²SCAN_principal_values": [14.5, 81.7, 81.7], "r²SCAN+rVV10": {"moments_and_shares": "within VASP's atomic spheres", "by_charge": {"+3": {"nearest_atoms_Å": {"Se": [2.07, 2.09, 2.09, 2.11]}, "largest_move_of_a_host_atom_Å": 0.43, "the_cell's_moment_μB": 0, "highest_filled_orbital": {"eV": -0.33, "percent_on_the_guest": 0}, "lowest_empty_orbital": {"eV": 1.11, "percent_on_the_guest": 2}}, "+1": {"nearest_atoms_Å": {"Se": [2.08, 2.08, 2.08], "Bi": [2.45]}, "largest_move_of_a_host_atom_Å": 1.43, "the_cell's_moment_μB": 0, "highest_filled_orbital": {"eV": 0.0, "percent_on_the_guest": 5}, "lowest_empty_orbital": {"eV": 1.17, "percent_on_the_guest": 1}}}}, "HSE06": {"moments_and_shares": "Hirshfeld's and Voronoi's, in our DFT code", "by_charge": {"+3": {"nearest_atoms_Å": {"Se": [2.06, 2.08, 2.09, 2.1]}, "largest_move_of_a_host_atom_Å": 0.45, "the_cell's_moment_μB": 0, "highest_filled_orbital": {"eV": -0.31, "percent_on_the_guest": 0}, "lowest_empty_orbital": {"eV": 1.44, "percent_on_the_guest": 1}}, "+1": {"nearest_atoms_Å": {"Se": [2.08, 2.08, 2.08], "Bi": [2.43]}, "largest_move_of_a_host_atom_Å": 1.41, "the_cell's_moment_μB": 0, "highest_filled_orbital": {"eV": 0.03, "percent_on_the_guest": 7}, "lowest_empty_orbital": {"eV": 1.46, "percent_on_the_guest": 1}}}}, "DD-RSH-CAM": {"moments_and_shares": "Hirshfeld's and Voronoi's, in our DFT code", "by_charge": {"+3": {"nearest_atoms_Å": {"Se": [2.07, 2.08, 2.1, 2.11]}, "largest_move_of_a_host_atom_Å": 0.44, "the_cell's_moment_μB": 0, "highest_filled_orbital": {"eV": -0.34, "percent_on_the_guest": 0}, "lowest_empty_orbital": {"eV": 1.32, "percent_on_the_guest": 1}}, "+1": {"nearest_atoms_Å": {"Se": [2.08, 2.08, 2.08], "Bi": [2.44]}, "largest_move_of_a_host_atom_Å": 1.42, "the_cell's_moment_μB": 0, "highest_filled_orbital": {"eV": -0.01, "percent_on_the_guest": 6}, "lowest_empty_orbital": {"eV": 1.36, "percent_on_the_guest": 1}}}}}, "structure": {"host": {"relaxed_in": "r²SCAN+rVV10", "relaxed_by": "our DFT code", "cell": {"a": 4.145, "c": 29.28}, "sites": [["Bi", "6c", 0, 0, 0.3994], ["Se", "3a", 0, 0, 0], ["Se", "6c", 0, 0, 0.2143]], "starting_structure": "a measured one from the Crystallography Open Database"}, "defect_in_r²SCAN+rVV10": {"supercell_vectors_Å": [[-10.362, 3.589, 0.0], [-4.145, -4.786, -9.76], [-6.217, -5.982, 9.76]], "the_16_nearest_atoms_from_the_guest_by_charge_Å": {"+3": [["Se", 1.73, 0.99, -0.59], ["Se", -1.73, 1.01, -0.6], ["Se", 0.0, -0.02, 2.09], ["Se", -0.03, -2.02, -0.59], ["Bi", 2.06, -1.25, -2.39], ["Bi", -0.01, 2.44, -2.38], ["Bi", -2.13, -1.24, -2.41], ["Se", -0.01, -0.01, -4.27], ["Bi", 2.2, -1.22, 3.58], ["Bi", -0.01, 2.51, 3.61], ["Bi", -2.21, -1.26, 3.61], ["Se", -2.09, 3.6, 2.01], ["Se", 4.15, -0.05, 2.04], ["Se", 2.06, 3.62, 2.04], ["Se", 2.08, -3.61, 2.04], ["Se", -4.19, -0.04, 2.05]], "+1": [["Se", 0.0, -1.98, -0.65], ["Se", -1.73, 0.97, -0.65], ["Se", 1.71, 0.99, -0.65], ["Bi", 0.0, 0.0, 2.45], ["Bi", -0.01, 2.38, -2.85], ["Bi", 2.07, -1.23, -2.86], ["Bi", -2.07, -1.2, -2.87], ["Se", 0.03, 2.81, 2.71], ["Se", 2.44, -1.42, 2.72], ["Se", -2.45, -1.4, 2.73], ["Bi", -2.03, 3.62, 1.02], ["Bi", -4.15, -0.04, 1.02], ["Bi", 2.09, -3.6, 1.01], ["Bi", 2.09, 3.61, 1.04], ["Bi", 4.18, -0.04, 1.04], ["Bi", -2.11, -3.61, 1.05]]}}}, "notes": {"on all the methods": ["Charges from +3 to −3 were calculated, in a supercell of 50 atoms whose images lie 11.0 Å apart. There, at one mean-value k-point, away from Γ, VASP relaxed 114 defect structures with PBEsol, and then, with r²SCAN+rVV10, the best at each charge that the defect held. A relaxation stops, often at its first step in the second functional, once it is predicted to gain under 4 meV more in the first or 8 meV in the second (16 after its first step), and that gain is counted. One that runs out of steps may have up to 50 meV left. The size correction (after Kumagai and Oba) uses a static permittivity of 15 to 82 by axis. Of the structures in PBEsol, 48 began from random places, at charges of +3 and +1, and four of these came to no usable end. An earlier best structure at each such charge was also relaxed further in PBEsol, towards a tolerance of 0.2 meV. Where PBEsol left other forms near the best there, the lowest few were relaxed in r²SCAN+rVV10 too. Last, seven in PBEsol began from the best structure of a nearby charge. That stage found no clearly lower state that is counted. Since the first supercell's size can decide between close structures, one more of them, at a charge of +3, was relaxed in r²SCAN+rVV10 in a larger one too. No clearly lower state came of that.", "Only its likeliest places and some random ones were calculated, so a lower one may have been missed.", "A guest that takes a host atom's site, and leaves that atom between the others, can count as this defect too, but the search often misses such forms. The values aren't compared with those of the two as separate defects, which may cost less.", "Only the nearest neighbours are listed, so longer bonds may be left out.", "Every value leaves out spin–orbit coupling, which in r²SCAN+rVV10 narrows the host's gap by 0.55 eV (91%).", "The host was relaxed with its symmetry kept. On a coarser k-mesh that both codes took, VASP's gap with the supercell's PAW files differs from our DFT code's in HSE06 by +0.001 eV (+0.1%), and in DD-RSH-CAM by +0.022 eV (+3.0%).", "DD-RSH-CAM's share of exact exchange comes from the electronic permittivity in r²SCAN, and wasn't made self-consistent. Fitted to the screening in the random-phase approximation on r²SCAN's bands, its inverse range is 1.19 Å⁻¹.", "Spin–orbit coupling closes the host's gap in r²SCAN, or nearly does, and may invert its bands, so that gap's change may understate how far the edges move.", "The search can still miss a lower structure. In 91 settled defects of a random sample, twelve further random starting structures at each charge that they held lowered the least energy at some Fermi level by over 0.1 eV in 11, in r²SCAN's first supercell. The median of those falls was 0.4 eV (17% of the gap), and the largest 1.9 eV. Counting unstable charges too, 27 of 424 states fell by over 0.1 eV. This record's search had one more round than was tested there, and how often that still misses a structure wasn't measured.", "To scale any error here, 0.1 eV is 12% of this crystal's gap in HSE06. The tests and other runs of ours that the methods' notes cite mostly used earlier builds of the programs."], "on r²SCAN+rVV10": ["Aligned by the mean electrostatic potential, HSE06's valence-band top lies 0.17 eV below r²SCAN+rVV10's, and its conduction-band bottom 0.05 eV above r²SCAN+rVV10's, whose gap is 0.59 eV with the supercell's settings. Unless it is said below, a deep level stays put while those edges move, so its depth changes by that edge's shift.", "With r²SCAN+rVV10, VASP also relaxed the states that are stable or nearly so in a larger supercell, of 95 atoms whose images lie 14.3 Å apart, and corrected them likewise. That changed their energies by +0.21 eV at +3, −0.05 eV at +2 and +0.03 eV at +1. In that cell they and the perfect crystal were last relaxed with four k-points in place of one, which by itself changed their energies by up to 0.12 eV, except that a state with a trapped or a widely spread carrier kept one, and takes that change from a state without it. The results include those changes, while the structures are the first cell's. Any other charge takes the change of the nearest one that was repeated. Counting from the valence-band top, the first cell alone gave (+3/+1) at 0.78 eV; (+1/0) shallow, under 0.01 eV from the conduction-band bottom by a hydrogen-like model. A still larger cell might move the formation energy by up to as much again, either way.", "The level (+3/+1) takes more than one electron at once (negative U), and there the charge +2 lies 0.11 eV higher by a hydrogen-like estimate. The level (+1/0) is shallow: no deeper state of its electron was found by a search that began in PBEsol, and a hydrogen-like model with a calculated band mass of 0.17 free-electron masses binds it by under 0.01 eV.", "At a charge of +3, it has 4 Se at 2.07 to 2.11 Å. At a charge of +1, it has 3 Se at 2.08 Å and 1 Bi at 2.45 Å, and one Bi atom has moved 1.4 Å away from it.", "From its element at 0 K, whatever else that would form, it costs 0.10 eV less.", "With the Fermi level at the valence-band top, the formation energy is 4.16 eV at a charge of −1, 5.32 eV at −2 and 5.87 eV at −3. By these runs those charges are never stable, and in a larger cell the defect may not keep them.", "With the Fermi level less than 0.03 eV above the valence-band top its energy is below zero, so it would form until it had pushed the Fermi level back.", "The chemical potentials rest on energies at 0 K in r²SCAN+rVV10, by our DFT code, of the elements, the host and any competing phases, each relaxed within its symmetry and searched for lower magnetic states in small cells. Those phases were picked from lists of known and predicted crystals by earlier calculations and learned potentials' estimates, so one may have been missed. Unmeasured cells that seem to be only the host with a little of the guest weren't counted.", "The potentials depend on a compound of which our lists have no measured structure. If it isn't really so stable, the defect would usually cost less."], "on HSE06": ["Our DFT code then relaxed the perfect cell and eight of the defect's structures in HSE06, on the same lattice but without dispersion forces. The perfect cell's atoms moved by up to 0.03 Å, which gained 0.04 eV, and the defect's structures were given the same moves beforehand. The valence-band top and the gap of 0.84 eV are HSE06's by our DFT code for the crystal's own cell, whose atoms were relaxed likewise, but on a k-mesh and with its symmetry kept. That widened the gap by 0.03 eV.", "At each structure's end our DFT code searched for a lower electronic state, with the net spin free. The atoms were held in that search, so it can miss a state that is lower only once they have moved. For the states that count it found none more than 0.03 eV lower.", "With r²SCAN+rVV10, VASP also relaxed the states that are stable or nearly so in a larger supercell, of 95 atoms whose images lie 14.3 Å apart, and corrected them likewise. That changed their energies by +0.21 eV at +3, −0.05 eV at +2 and +0.03 eV at +1. In that cell they and the perfect crystal were last relaxed with four k-points in place of one, which by itself changed their energies by up to 0.12 eV, except that a state with a trapped or a widely spread carrier kept one, and takes that change from a state without it. HSE06 wasn't run in that cell, and its energies at those charges are given the same changes. Any other charge takes the change of the nearest one that was repeated.", "As the Fermi level rises through the gap, the defect's charge goes from +3 to +1, then 0. (+3/+1) lies 0.80 eV above the valence-band top and 0.03 eV below the conduction-band bottom. It takes more than one electron at once, but there the charge +2 lies 0.02 eV higher by a hydrogen-like estimate, so near that a negative U isn't shown. (+1/0) is shallow: no deeper state of its electron was found, and a hydrogen-like model with a calculated band mass of 0.17 free-electron masses binds it by under 0.01 eV. No negative state was found to be stable in the gap.", "Counting from the valence-band top, the study from r²SCAN+rVV10's energies, in HSE06's gap of 0.81 eV on r²SCAN's structure, has (+3/+1) at 0.69 eV; (+1/0) shallow, under 0.01 eV from the conduction-band bottom by a hydrogen-like model.", "At a charge of +3, it has 4 Se at 2.06 to 2.10 Å. At a charge of +1, it has 3 Se at 2.08 Å and 1 Bi at 2.43 Å, and one Bi atom has moved 1.4 Å away from it.", "In HSE06 some of the charge is in a band at a charge of +2, so that state is left out.", "The defect's own relaxation in HSE06 gained 0.04 eV at +3, 0.01 eV at +1, 0.01 eV at 0, 0.02 eV at −1, 0.06 eV at −2 and 0.03 eV at −3.", "These further numbers aren't settled. Another state at a charge of 0 isn't counted, since some of the charge is in a band. If it is counted, then by HSE06's own states, at +3, +2, +1, 0, −1, −2 and −3, (+1/0) lies 0.49 eV inside the conduction band. The energy of so spread an electron depends on the cell. At its one k-point, the perfect crystal's lowest empty level lies 0.55 eV above the conduction-band bottom, and the electron gains up to 0.09 eV by exchange with itself.", "A shallow level's depth isn't the hybrid's own, since the model takes the mass and permittivity that the study in r²SCAN used."], "on DD-RSH-CAM": ["Our DFT code then relaxed the perfect cell and eight of the defect's structures in DD-RSH-CAM, on the same lattice but without dispersion forces. The perfect cell's atoms moved by up to 0.02 Å, which gained 0.01 eV, and the defect's structures were given the same moves beforehand. The valence-band top and the gap of 0.75 eV are DD-RSH-CAM's by our DFT code for the crystal's own cell, whose atoms were relaxed likewise, but on a k-mesh and with its symmetry kept. That widened the gap by 0.02 eV. DD-RSH-CAM's share of exact exchange falls from 100% at short range to 6% at long range, which is the inverse of the crystal's electronic permittivity, and is half way between at 0.4 Å.", "At each structure's end our DFT code searched for a lower electronic state, with the net spin free. The atoms were held in that search, so it can miss a state that is lower only once they have moved. For the states that count it found none more than 0.03 eV lower.", "With r²SCAN+rVV10, VASP also relaxed the states that are stable or nearly so in a larger supercell, of 95 atoms whose images lie 14.3 Å apart, and corrected them likewise. That changed their energies by +0.21 eV at +3, −0.05 eV at +2 and +0.03 eV at +1. In that cell they and the perfect crystal were last relaxed with four k-points in place of one, which by itself changed their energies by up to 0.12 eV, except that a state with a trapped or a widely spread carrier kept one, and takes that change from a state without it. DD-RSH-CAM wasn't run in that cell, and its energies at those charges are given the same changes. Any other charge takes the change of the nearest one that was repeated.", "As the Fermi level rises through the gap, the defect's charge goes from +3 to +1, then 0. (+3/+1) lies 0.72 eV above the valence-band top and 0.03 eV below the conduction-band bottom. It takes more than one electron at once, but there the charge +2 lies 0.02 eV higher by a hydrogen-like estimate, so near that a negative U isn't shown. (+1/0) is shallow: no deeper state of its electron was found, and a hydrogen-like model with a calculated band mass of 0.17 free-electron masses binds it by under 0.01 eV. No negative state was found to be stable in the gap.", "Counting from the valence-band top, the study from r²SCAN+rVV10's energies, in HSE06's gap of 0.8 eV, has (+3/+1) at 0.69 eV; (+1/0) shallow, under 0.01 eV from the conduction-band bottom by a hydrogen-like model. That puts (+3/+1) 0.12 eV below HSE06's conduction-band bottom.", "At a charge of +3, it has 4 Se at 2.07 to 2.11 Å. At a charge of +1, it has 3 Se at 2.08 Å and 1 Bi at 2.44 Å, and one Bi atom has moved 1.4 Å away from it.", "In DD-RSH-CAM some of the charge is in a band at a charge of +2, so that state is left out.", "The defect's own relaxation in DD-RSH-CAM gained 0.02 eV at +3, 0.01 eV at +1, 0.01 eV at 0, 0.01 eV at −1, 0.03 eV at −2 and 0.02 eV at −3.", "These further numbers aren't settled. Another state at a charge of 0 isn't counted, since some of the charge is in a band. If it is counted, then by DD-RSH-CAM's own states, at +3, +2, +1, 0, −1, −2 and −3, (+1/0) lies 0.46 eV inside the conduction band. The energy of so spread an electron depends on the cell. At its one k-point, the perfect crystal's lowest empty level lies 0.55 eV above the conduction-band bottom, and the electron gains up to 0.11 eV by exchange with itself.", "A shallow level's depth isn't the hybrid's own, since the model takes the mass and permittivity that the study in r²SCAN used."]}, "run_times": ["HSE06 single point, with a search for lower states, in our DFT code (50 atoms): 580 s on 8 vCPUs (Intel Xeon).", "HSE06 relaxation, with a search for lower states, in our DFT code, 9 runs (50 to 51 atoms): 213 to 2,136 s each on 8 vCPUs (AMD EPYC, Intel Xeon).", "HSE06 band edges of the host in our DFT code (5 atoms): 5 s on 16 vCPUs (AMD EPYC).", "HSE06 relaxation of the host's own cell in our DFT code (5 atoms): 45 s on 8 vCPUs (Intel Xeon).", "HSE06 band edges of the host in our DFT code (5 atoms): 14 s on 8 vCPUs (AMD EPYC).", "DD-RSH-CAM single point, with a search for lower states, in our DFT code (50 atoms): 701 s on 8 vCPUs (Intel Xeon).", "DD-RSH-CAM relaxation, with a search for lower states, in our DFT code, 9 runs (50 to 51 atoms): 392 to 1,388 s each on 8 vCPUs (AMD EPYC, Intel Xeon).", "DD-RSH-CAM band edges of the host in our DFT code, 2 runs (5 atoms): 8 to 17 s each on 16 vCPUs (AMD EPYC, Intel Xeon).", "DD-RSH-CAM relaxation of the host's own cell in our DFT code (5 atoms): 32 s on 8 vCPUs (AMD EPYC).", "HSE06 single point of a reference in our DFT code (12 atoms): 18 s on 8 vCPUs (AMD EPYC).", "r²SCAN+rVV10 single point, with a search for lower states, in our DFT code, 3 runs (50 to 51 atoms): 74 to 172 s each on 8 vCPUs (AMD EPYC, Intel Xeon).", "r²SCAN+rVV10 single point of a reference in our DFT code (12 atoms): 3 s on 8 vCPUs (AMD EPYC)."]}